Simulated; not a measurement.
{"fragment": "AlH(CH3)2", "formula": "AlC2H7", "covered_by": "iPr-amd*, 2 in the cell, or 1.1 a nm²", "abbreviations": {"iPr-amd": "N,N'-diisopropylacetamidinate, C8H17N2"}, "face": "θ-CuAl₂(001)", "about": "Part of a network of reactions for the thermal atomic layer deposition of CuAl2 on itself. The slab was cut from the crystal at rev-vdW-DF2's lattice (a = 6.044, c = 4.870 Å), and is 7.1 Å thick, with its lowest 55% of atoms held and Al outermost. In rev-vdW-DF2 it had the lowest surface energy of 29 endings of 9 low-index faces that aren't polar, each in its smallest cell, at chemical potentials midway between those of the film's equilibria with its two neighbouring solids. In rev-vdW-DF2's tests of this slab with Cl, CO and an adatom, a finer k-mesh than the energies' moved an energy of adsorption by up to 0.07 eV (5.8%), a wider cell (where the site was the same) by 0.02 eV (1.8%), and more held layers by 0.10 eV (8.0%), where the percentages are of those energies' mean size. The film is taken to be this form of the crystal, though it may grow in another, or be amorphous.", "method": "Plane-wave PAW DFT in our DFT code. rev-vdW-DF2 made the structures and vibrations, from starts that learned potentials proposed, and r²SCAN+rVV10, optB88-vdW and RPBE are single points on those structures. optB88-vdW is close kin to rev-vdW-DF2, so their agreement shows little. RPBE has no dispersion, so it binds large fragments too weakly, to the slab and to each other. A star marks what is adsorbed. Energies are electronic, with no zero-point energy unless they say so. PET-MAD ran with D3 dispersion. The slab is Al80Cu30, with its lowest 60 atoms held, in a cell of 1.83 nm² by 27.5 Å, with a dipole correction. Its k-mesh is 2×2 shifted for structures and 3×3 for energies, which are extrapolated from a Gaussian smearing of 0.2 eV. Each energy had a search for lower electronic states. rev-vdW-DF2's also tested for a magnet, and the other methods have spin only where it found one. In a bond or a structure the slab's atoms are marked (s) and the layer's (l), and z is from the slab's highest atom under the layer alone. Atoms count as bonded within 1.22 times the sum of their covalent radii plus 0.1 Å, and hollows of different stacking aren't told apart. Wavenumbers are with the slab held still, so by the reduced mass the stretch of a bond to one of its atoms is too low, by up to about half where that atom is much the lighter. The layer is held still too, so the stretch of a heavy atom's bond to one of its light atoms can be several times too low. The layer's copies are spectators, and whatever the equation names is added to them. Every structure has that same count, which stay whole on the slab but are arranged anew, and its energy is taken against the layer alone, as its own search arranged it, which needn't be the lowest way. What is added can squeeze the spectators into the rest of a small cell, which can cost more than on a wide face at this coverage. Only a metal atom that is added, bare or in a complex, may bond to spectators, and not if one of its ligands is their like. Any other bond to one counts as another species, and so as another step. Whether such a layer would form, or last at a process's temperature, isn't tested here.", "the_layer_alone_in_rev-vdW-DF2": {"copies_by_their_bonds": {"N to 1 Al (×2)": 2}}, "known_errors": ["Against 9 binding energies of H, O and small molecules on Ru, Rh and Ir, derived from measurements, the mean absolute error was 0.33 eV (29% of the mean size) in rev-vdW-DF2, 0.49 (43%) in r²SCAN+rVV10, 0.33 (29%) in optB88-vdW and 0.29 (25%) in RPBE. In rev-vdW-DF2, all of them were too strong. RPBE's error is mostly that of NH₃ and two alkanes, which it binds too weakly or not at all. In rev-vdW-DF2, 7 differences between them of over 0.2 eV (0.61 on average) were 25% off, and 100% had the right sign. So rev-vdW-DF2 missed our pass mark (0.2 eV and 25%, with differences under 50% off and 85% right in sign). Trends between faces are barely tested. No measured case had a halogen, a precursor or a large ligand, or was on Mo or a compound.", "In all 26 whole reactions that were checked against tabulated enthalpies (of metal halides, carbonyls and RuO₄), all four methods put the way from the gaseous precursor to the film too far uphill, by a mean 1.6 to 1.9 eV a molecule (47% to 57% of the mean size). Their spread doesn't show this error, and how it's shared among the steps is unknown.", "That check is of clean faces. Among spectators only two values were checked, water's binding among O on Ru and CO's barrier to burning among O on Rh (with 0.44 of a layer, against the measured 0.5), and the mean absolute error was 0.18 eV (20% of the mean size) in rev-vdW-DF2, 0.33 (37%) in r²SCAN+rVV10, 0.18 (21%) in optB88-vdW and 0.27 (30%) in RPBE. These are too few for a pass.", "A lower arrangement may exist. A fragment that is no step's reactant has seldom had such a start.", "Of 161 random states and tops on covered faces, a search twice as long from another seed found one lower by over 0.1 eV for 29 (18%), by 1.12 eV at most, and only a higher one for 25. It found one for 1 of the 2 that had none.", "In 14 random cases with no spin in the narrower cells, VASP's r²SCAN+rVV10 gave the saddles' heights over their two ends within 0.008 eV of this program's on average (1.0% of their mean size), and 0.04 eV at worst."], "search": "The learned potential PET-MAD relaxed 112 starts, and then 64 changes to the lowest. The starts brought the free molecule down onto the layer or into a hole in it, or took its poses from the clean face, so a lower form may lie behind a barrier. Another learned potential relaxed the lowest again. DFT relaxed 5 of the proposed structures.", "reaction": "AlH(CH3)2(g) → AlH(CH3)2*", "its_energy_eV": {"covered": {"rev-vdW-DF2": -1.55, "r²SCAN+rVV10": -1.74, "optB88-vdW": -1.65, "RPBE": -0.55, "range": "1.19 eV, 87% of their mean size (0.19 eV without RPBE)", "signs": "agree"}, "clean": {"rev-vdW-DF2": -1.53, "r²SCAN+rVV10": -1.71, "optB88-vdW": -1.57, "RPBE": -0.97}}, "rise_from_the_clean_face_eV": {"rev-vdW-DF2": -0.02, "r²SCAN+rVV10": -0.03, "optB88-vdW": -0.08, "RPBE": 0.43, "range": "0.51 eV, 364% of their mean size (0.06 eV without RPBE)", "signs": "differ, but only by RPBE's"}, "entrance": "PET-MAD pressed the molecule through the layer onto the slab and lifted it off in several ways, and DFT relaxed only the highest point of the lowest one or two, with the height of its centre held and springs that keep its bonds from stretching far, which can raise it. A point whose layer then moved by over 0.8 Å is passed over, so the easiest way in may be lower. It lay 6.2 Å from the slab, and at -0.19 eV against the free molecule in rev-vdW-DF2. So no clear barrier over the gas was seen, but the potential may hide one further in. The layer moved by up to 0.3 Å in that relaxation, so a point further in may lie higher.", "in_rev-vdW-DF2": {"bonded": "Al to 3 Al; H to 1 Al", "bonded_on_the_clean_face": "Al to 3 Al; H to 1 Al", "bonds_to_the_slab_Å": {"Al1–Al(s)": [2.77, 2.85, 3.03], "H10–Al(s)": [1.74]}, "own_bonds_Å": {"Al1–C2": 1.99, "Al1–C6": 1.98, "Al1–H10": 1.73}, "bader_charge_e": -0.45, "bader_charges_e": {"Al1": 1.86, "C2": -0.69, "C6": -0.7}, "work_function_eV": {"the_layer_alone": 2.96, "with_it": 3.1}, "wavenumbers_cm-1": "54 69 87 98 107 129 136 177 204 525 544 575 621 636 663 710 1057 1154 1159 1388 1393 1394 1407 1505 2906 2907 2975 2978 3002 3030", "to_the_nearest_spectators_Å": ["H10–H(l) 2.21", "H4–H(l) 3.58"], "structure_Å": "Al1 0.00 0.00 1.93; C2 0.84 1.57 2.83; H3 0.41 1.63 3.85; H4 1.93 1.44 2.93; H5 0.66 2.53 2.33; C6 -0.14 -1.63 3.04; H7 -0.47 -1.34 4.06; H8 0.84 -2.13 3.15; H9 -0.85 -2.37 2.65; H10 -1.61 0.46 1.50; Al(s) 0.11 -1.62 -0.41; Al(s) -2.11 0.60 -0.17; Al(s) 1.03 0.93 -0.47; H(l) -3.33 0.80 2.84; H(l) 5.37 2.41 3.17"}, "notes": ["Some of the clean face's values are from a cell of another width."], "run_times": ["a search for a fragment's layers with the learned potential PET-MAD (245 atoms): 4,345 s on 16 vCPUs (AMD EPYC).", "anneals by molecular dynamics, and relaxations with a learned potential, and not DFT (164 atoms): 120 s on one shared H100.", "relaxations with a learned potential, and not DFT, 2 runs (164 to 174 atoms): 2 to 3 s each on one shared H100.", "rev-vdW-DF2 relaxation of a slab in our DFT code, 10 runs (164 to 174 atoms): 188 to 3,213 s each on 16 vCPUs (AMD EPYC, Intel Xeon).", "rev-vdW-DF2 single point on a slab in our DFT code, with a search for lower electronic states, 7 runs (164 to 174 atoms): 101 to 707 s each on 16 vCPUs (AMD EPYC, Intel Xeon).", "a search for a fragment's poses with the learned potential PET-MAD (120 atoms): 1,030 s on 16 vCPUs (AMD EPYC).", "a search for a fragment's poses among spectators with the learned potential PET-MAD (174 atoms): 4,090 s on 16 vCPUs (Intel Xeon).", "r²SCAN+rVV10 single point on a slab in our DFT code, with a search for lower electronic states, 4 runs (164 to 174 atoms): 259 to 512 s each on 16 vCPUs (AMD EPYC, Intel Xeon).", "optB88-vdW single point on a slab in our DFT code, with a search for lower electronic states, 4 runs (164 to 174 atoms): 97 to 220 s each on 16 vCPUs (AMD EPYC, Intel Xeon).", "RPBE single point on a slab in our DFT code, with a search for lower electronic states, 4 runs (164 to 174 atoms): 76 to 134 s each on 16 vCPUs (AMD EPYC, Intel Xeon).", "rev-vdW-DF2 force constants of an adsorbate by finite differences in our DFT code, 2 runs (174 atoms): 809 to 1,503 s each on 16 vCPUs (AMD EPYC, Intel Xeon).", "rev-vdW-DF2 relaxation with a molecule's height held in our DFT code, with the learned potential PET-MAD choosing the steps, 2 runs (174 atoms): 201 to 841 s each on 16 vCPUs (Intel Xeon)."]}